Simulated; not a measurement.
{"formula": "Ba3Al2SnSi", "space_group": "Imm2", "property": "electric field gradients and quadrupole couplings", "method": {"name": "r²SCAN", "program": "dft", "known_error": "In our tests on 74 crystals, 83 quadrupole couplings of various elements lay typically 10% from the measured ones, and within 25% four times in five, though small ones can be far off."}, "notes": ["The gradients are for atoms at rest. Vzz is the tensor's principal value of largest size. A coupling is the size of eQVzz/h, for the isotope's tabulated quadrupole moment Q (Stone, IAEA, INDC(NDS)-0833, 2021). A site's number counts its element's sites in the structure's order.", "Spin–orbit coupling is left out, which can move the gradients at and beside Sn. In our tests it moved some heavy elements' by next to nothing, and Bi's in Bi₂Se₃ by over half.", "At Ba1, Ba2, Ba3, Sn and Si, a coarser mesh of k-points may change the gradient by up to a quarter, or by 0.04 × 10²¹ V/m² where it is small."], "structure": {"cell": {"a": 4.46, "b": 5.221, "c": 20.36}, "sites": [["Ba", "2a", 0, 0, 0], ["Ba", "2a", 0, 0, 0.367], ["Ba", "2b", 0, 0.5, 0.6773], ["Al", "2b", 0, 0.5, 0.1134], ["Al", "2b", 0, 0.5, 0.2396], ["Sn", "2a", 0, 0, 0.8161], ["Si", "2a", 0, 0, 0.5476]], "relaxed_in": "r²SCAN", "starting_structure": "a calculated one from the Open Quantum Materials Database"}, "values": {"sites": {"Ba1": {"Vzz_1e21_V_per_m2": -1.86, "asymmetry": 0.45, "isotope": "137Ba", "quadrupole_coupling_size_MHz": 10.6, "highest_NQR_line_MHz": 5.48}, "Ba2": {"Vzz_1e21_V_per_m2": -0.8, "asymmetry": 0.37, "isotope": "137Ba", "quadrupole_coupling_size_MHz": 4.57, "highest_NQR_line_MHz": 2.34}, "Ba3": {"Vzz_1e21_V_per_m2": 4.69, "asymmetry": 0.42, "isotope": "137Ba", "quadrupole_coupling_size_MHz": 26.8, "highest_NQR_line_MHz": 13.8}, "Al1": {"Vzz_1e21_V_per_m2": -0.99, "asymmetry": 0.42, "Vzz_axis": "along c (towards a neighbouring Al)", "isotope": "27Al", "quadrupole_coupling_size_MHz": 3.5, "highest_NQR_line_MHz": 1.02}, "Al2": {"Vzz_1e21_V_per_m2": -1.51, "asymmetry": 0.54, "Vzz_axis": "along c (towards a neighbouring Al)", "isotope": "27Al", "quadrupole_coupling_size_MHz": 5.37, "highest_NQR_line_MHz": 1.53}, "Sn": {"Vzz_1e21_V_per_m2": -3.76, "asymmetry": 0.56}, "Si": {"Vzz_1e21_V_per_m2": 1.39, "asymmetry": 0.43}}}, "ground_state": {"method": "r²SCAN", "program": "dft", "energy_above_hull_meV_per_atom": 23, "magnetic_order": "none"}, "notes_on_the_results": {"notes": ["By Löwdin's projections, Al1's p orbital along the axis of Vzz holds 0.75 electrons, and the two across it 0.73 each on average; Al2's p orbital along the axis of Vzz holds 0.77 electrons, and the two across it 0.73 each on average. These counts move charge from anions to cations, so they compare only between sites with like neighbours, and to about 0.03 electron. In our tests an imbalance of under 0.2 electron followed the gradient poorly."]}, "run_times": {"this_property": ["r²SCAN single point with electric field gradients, 2 runs (7 atoms): 12 s (784 k-points) and 21 s (1,728 k-points) on 16 vCPUs (AMD EPYC).", "r²SCAN single point (7 atoms, 392 k-points): 29 s on 4 vCPUs (AMD EPYC).", "Together these used 11 vCPU-minutes."]}}